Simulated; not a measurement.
{"formula": "Sr5Ca3MnFe7O24", "space_group": "Cm", "property": "band gap", "method": {"name": "HSE06, without phonons or spin–orbit coupling", "program": "dft", "known_error": "In our tests HSE06 and r²SCAN disagreed on which magnets are half-metals, as on Co₂MnSi and Co₂FeSi, and we have no test of one spin's gap against measurement."}, "notes": ["HSE06 exaggerates a metal's splitting of the spins, and can make a half-metal of one that really has no such gap, or no moments.", "The calculation keeps the crystal's symmetry, so it could miss a gap that needs orbitals or charges to order, or atoms to pair.", "The remaining notes are on the crystal's structure and ground state.", "r²SCAN+U can choose the wrong magnetic order, or give one to a crystal that really has none."], "caution": "The crystal's structure or ground state is in some doubt; see the notes after the results.", "values": {"band_gap_eV": 0.0, "gap_of_one_spin_eV": 1.89, "sizes_of_the_largest_moments_within_atomic_spheres_μB": {"Fe": 3.62, "Mn": 2.83}}, "structure": {"cell": {"a": 10.855, "b": 10.783, "c": 7.614, "beta": 89.99}, "sites": [["Sr", "2a", 0.0009, 0, 0.0008], ["Sr", "2a", 0.0001, 0, 0.4994], ["Sr", "2a", 0.5, 0, 0], ["Sr", "4b", 0.2483, 0.2501, 0.0005], ["Ca", "2a", 0.4975, 0, 0.4983], ["Ca", "4b", 0.25, 0.2478, 0.4986], ["Mn", "2a", 0.2502, 0, 0.2529], ["Fe", "2a", 0.2502, 0, 0.7472], ["Fe", "2a", 0.7477, 0, 0.2527], ["Fe", "2a", 0.7482, 0, 0.7469], ["Fe", "4b", 0.4996, 0.2492, 0.2526], ["Fe", "4b", 0.4999, 0.2491, 0.7468], ["O", "2a", 0.2684, 0, 0.001], ["O", "2a", 0.2299, 0, 0.499], ["O", "2a", 0.7235, 0, 0.4984], ["O", "2a", 0.7671, 0, 0.0015], ["O", "4b", 0.1231, 0.3751, 0.7673], ["O", "4b", 0.1234, 0.1264, 0.7667], ["O", "4b", 0.1242, 0.3767, 0.2332], ["O", "4b", 0.1252, 0.1249, 0.2338], ["O", "4b", 0.3702, 0.3733, 0.2748], ["O", "4b", 0.3743, 0.1242, 0.2809], ["O", "4b", 0.372, 0.3716, 0.7241], ["O", "4b", 0.3764, 0.1258, 0.7194], ["O", "4b", 0.5264, 0.2485, 0.5025], ["O", "4b", 0.4813, 0.2489, 0.9969]], "relaxed_in": "r²SCAN+U (U = 1.7 eV on Mn and 2.5 eV on Fe)", "starting_structure": "a calculated one from the Materials Project"}, "ground_state": {"method": "r²SCAN+U", "program": "dft", "energy_above_hull_meV_per_atom": 19, "band_gap_eV": 0.0, "magnetic_order": "ferromagnetic"}, "notes_on_the_results": {"notes": ["It is a half-metal in HSE06: the minority spin has a gap of 1.89 eV, with the Fermi level about 0.7 eV above the gap's lower edge.", "In r²SCAN+U it is a half-metal too.", "The remaining notes are on the crystal's structure and ground state.", "The crystal comes out as a metal with its U, which suits insulators: a U favours moments, and an order of charges or orbitals that would open a gap can be missed."]}, "run_times": {"this_property": ["HSE06 single point with band energies, 2 runs (40 atoms, 32 k-points, bands at 5 k-points, spin-polarised): 2.9 to 3.1 min each on 32 vCPUs (AMD EPYC).", "PBEsol+U single point, 6 runs (40 atoms, 8 k-points, spin-polarised): 23 to 49 s each on 4 vCPUs (AMD EPYC), summing to 4.0 min.", "PBEsol+U search for the lowest filling of the orbitals (40 atoms, 8 k-points, spin-polarised, light settings): 9.8 min on 4 vCPUs (AMD EPYC).", "Together these used 4.1 vCPU-hours."]}}